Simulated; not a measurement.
{"molecule": "LiH", "what": "The cross section and rate for the ionisation of lithium hydride by electrons, with its polarisability, in the gas", "formula": "HLi", "about": "Each species is calculated as one molecule in vacuum, in its lowest form found. Molecules are chosen to fill series, and some have never been made.", "series": ["The ions of MH, in the gas", "The ions of LiX, in the gas"], "method": {"structure": "The lowest form found of the neutral, a singlet, from starts that the learned potential OrbMol-v2 proposed. It was relaxed in ωB97X-D3(BJ), in PySCF.", "cross_section": "The binary-encounter-Bethe (BEB) model of Kim and Rudd (Phys. Rev. A 50, 3954), a formula with no fitted constant, on the binding and kinetic energies of Hartree–Fock orbitals from PySCF 2.15.1. Those are in def2-TZVP. The level with the largest share (100%) of the orbital that ωB97X-D3(BJ)'s ion lacks is moved to ωB97M-V's vertical ionisation energy, as is any that lies above that, and the others keep Hartree–Fock's energies, which are often too deep. The rates depend strongly on those levels, so they're rougher than the peak. It's the total over all the ions that a collision gives, but leaves out excitation followed by autoionisation. Orbitals of like energies are listed together.", "on_G₀W₀'s_levels": "The same sum, on ωB97X-D3(BJ)'s orbitals in that basis, with their binding energies from PySCF's G₀W₀ (density-fitted, by analytic continuation), and with no level moved. Each estimates a band of the photoelectron spectrum, without spin–orbit coupling, though beyond about 20 eV a real band often breaks up into satellites. Levels that DFT puts deeper than 40 eV only keep DFT's energies, and are marked so. A level's make-up is Löwdin's, in the free atoms' orbitals.", "dipole_and_polarisability": "ωB97M-V without its VV10 term, in PySCF, with all electrons in x2c-TZVPPall and diffuse functions. The polarisability is the electronic part alone, from the dipole in small static fields."}, "checks_against_measurements": ["On 13 measured peak cross sections of main-group molecules (etchants, CO2 and halides of Si, Ga, Ge and Sn), BEB on Hartree–Fock's levels is off by a mean of 1.54 Å² (20.6%), and it misses the limits that were set beforehand (20% in values, 50% in their differences, and 85% of those with the right sign). Its mean signed error is -9.8%, and its largest is 3.71 Å². Its differences between related molecules are 38% off, and 10 of the 11 that are clearly not zero have the right sign. On those 13, BEB on G₀W₀'s levels is off by 22.7%, and misses the limits too. On 7 more (alcohols, oxides of nitrogen and C2H2), which are too few to judge, the two are off by 12.5% and 20.6%, or 16.1% and 19.5% with a rough value for SiMe4.", "The rates, and the cross sections away from the peak, aren't checked.", "On 240 measured photoelectron bands up to 20 eV, of 50 small closed-shell molecules with no metal (matched in order), G₀W₀ is off by a mean of 0.24 eV (1.6%) and at most 1.0 eV, which passes the limit of 3% that was set beforehand. On 58 measured first bands of closed shells, many with heavy atoms, G₀W₀ is off by a mean of 0.15 eV (1.3%) and at most 0.5 eV, which passes the limit of 3% that was set beforehand. Radicals' aren't checked.", "On 16 measured polarisabilities (of hydrides, halides, three metallocenes and OsO4), ωB97M-V is off by a mean of 0.31 Å³ (3.6%), which passes the limit of 6% that was set beforehand, as do its trends. It had no case like this one, so this counts as unchecked."], "vertical_ionisation_energy_eV": {"ωB97M-V": 8.22, "PBE0-D3(BJ)": 8.0, "r²SCAN-D4": 7.96, "B2GP-PLYP-D3(BJ)": 7.97, "CCSD(T)": 8.01}, "Hartree–Fock_orbitals_[binding_eV,kinetic_eV,electrons]": [[8.2, 10.6, 2, "moved to the ionisation energy"], [66.7, 98.1, 2]], "BEB_cross_section_Å²": {"10 eV": 0.668, "12 eV": 1.35, "15 eV": 2.11, "20 eV": 2.86, "30 eV": 3.4, "50 eV": 3.36, "70 eV": 3.06, "100 eV": 2.65, "200 eV": 1.8, "500 eV": 0.955, "1000 eV": 0.557}, "its_peak": {"eV": 37, "Å²": 3.46}, "BEB_rate_coefficient_for_Maxwellian_electrons_m³_per_s": {"kT = 2 eV": {"value": 6.4e-16, "with_the_methods'_highest_and_lowest_ionisation_energies": [6.4e-16, 7.7e-16]}, "kT = 3 eV": {"value": 3.3e-15, "with_the_methods'_highest_and_lowest_ionisation_energies": [3.3e-15, 3.8e-15]}, "kT = 5 eV": {"value": 1.3e-14, "with_the_methods'_highest_and_lowest_ionisation_energies": [1.3e-14, 1.5e-14]}, "kT = 10 eV": {"value": 4.2e-14, "with_the_methods'_highest_and_lowest_ionisation_energies": [4.2e-14, 4.6e-14]}}, "on_G₀W₀'s_levels": {"G₀W₀_levels_[binding_eV,kinetic_eV,electrons,make-up]": [[7.9, 11.1, 2, "78% H 1s"], [57.6, 98.0, 2, "100% Li 1s", "DFT's"]], "BEB_cross_section_Å²": {"8 eV": 0.0315, "10 eV": 0.843, "12 eV": 1.55, "15 eV": 2.33, "20 eV": 3.09, "30 eV": 3.62, "50 eV": 3.55, "70 eV": 3.23, "100 eV": 2.79, "200 eV": 1.9, "500 eV": 1.01, "1000 eV": 0.588}, "its_peak": {"eV": 36, "Å²": 3.67}, "BEB_rate_coefficient_for_Maxwellian_electrons_m³_per_s": {"kT = 2 eV": 7.9e-16, "kT = 3 eV": 3.8e-15, "kT = 5 eV": 1.5e-14, "kT = 10 eV": 4.6e-14}, "agreement": "Its first level, at 7.92 eV, is 4% below ωB97M-V's vertical ionisation energy. Its peak is 6% above that on Hartree–Fock's levels, and its rate at kT = 3 eV is 16% above theirs."}, "in_ωB97M-V": {"dipole_moment_D": 5.76, "mean_polarisability_Å³": 4.32}, "atoms_in_ωB97X-D3(BJ)_Å": "Li 0.000 0.000 0.000; H -1.566 -0.213 -0.213", "run_times": ["ωB97X-D3(BJ) relaxations of a neutral species, with its vibrations, and its single points in four functionals and with spin–orbit coupling, and its ions at that structure, its Hartree–Fock orbitals and its dipole in small fields, in PySCF (2 atoms): 22 s on 4 vCPUs (AMD EPYC).", "ωB97X-D3(BJ) single points of a neutral and its cation, with the neutral's Hartree–Fock orbitals and G0W0 levels, in PySCF (2 atoms): 5 s on 4 vCPUs (AMD EPYC)."]}